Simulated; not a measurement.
{"formula": "Sc3Zr2Si3", "space_group": "P6_3/mcm", "property": "Bader charges", "method": {"name": "r²SCAN, with Bader's analysis of the density", "program": "our DFT code", "known_error": "In our tests on over 100 crystals, our DFT code's and VASP's mean charges of an element differed by 0.01 e in the median, and by about 0.3 e at most, in perchlorates, where our DFT code's match a calculation with all the electrons."}, "notes": ["A Bader charge is not an oxidation state: in a salt it's usually smaller, and in an alloy it also counts how the atoms share the space.", "Our own script averages the atoms' charges, and gives any maximum of the density on a bond between two like atoms of a non-metal or metalloid to those atoms.", "Electrons between the atoms, as in an electride, count as an atom's unless the density has a maximum there."], "structure": {"cell": {"a": 7.941, "c": 5.758}, "sites": [["Sc", "6g", 0.2445, 0, 0.25], ["Zr", "4d", "1/3", "2/3", 0], ["Si", "6g", 0.6055, 0, 0.25]], "relaxed_in": "r²SCAN", "starting_structure": "a calculated one, made by putting other elements into a structure from the Materials Project or the Crystallography Open Database and relaxing it with the learned potential PET-OMat"}, "values": {"mean_charges_e": {"Sc": 1.37, "Zr": 1.19, "Si": -2.07}, "mean_basin_volumes_Å3": {"Sc": 13.5, "Zr": 15.5, "Si": 27.7}, "electrons_outside_the_atoms_per_formula_unit": 0.29}, "ground_state": {"method": "r²SCAN", "program": "our DFT code", "energy_above_hull_meV_per_atom": 50, "magnetic_order": "none"}, "notes_on_the_results": {"notes": ["The density has maxima away from the nuclei, whose 0.29 electrons per formula unit belong to no atom."]}, "run_times": {"this_property": ["Our DFT code, r²SCAN single point with Bader charges (16 atoms, 441 k-points): 12 s on 16 vCPUs (AMD EPYC)."]}}